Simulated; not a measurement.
{"formula": "SmRhZn", "space_group": "Pnma", "property": "surface energy and work function", "of": {"face": "(1 0 0)", "termination": "Sm, with Zn at 0.70 Å beneath it as cut"}, "method": {"name": "r²SCAN on a slab", "program": "our DFT code", "known_error": "In our r²SCAN tests, work functions were 0.2 eV too low on average and up to 0.7 (37 faces of 16 crystals), and five elements' mean surface energies within 21% of measurement; compounds' are untested."}, "notes": ["The surface stress is rough: in our test on one face of a metal, it went from 0.8 to 1.9 N/m with the mesh and the thickness.", "The cut breaks 18.2 Sm–Zn (3.12 to 3.47 Å), 12.1 Sm–Rh (2.96 Å), 12.1 Sm–Sm (3.65 to 3.69 Å), 6.1 Rh–Zn (2.69 Å) and 6.1 Zn–Zn (2.99 Å) bonds per nm², for the two new faces together.", "The slab is bare and stoichiometric. A learned potential (PET-OMat) chose its cut and starting positions, from which r²SCAN relaxed it. A reconstruction may have been missed, and no other thickness was tried.", "The remaining notes are on the crystal's structure and ground state.", "Sm is calculated as trivalent, with its 4f electrons held in the core, so their moment and levels are left out. Its PAW file is pslibrary's, regenerated with an added f projector that was set by agreement with VASP."], "structure": {"cell": {"a": 7.015, "b": 4.064, "c": 8.121}, "sites": [["Sm", "4c", 0.0373, 0.25, 0.1868], ["Rh", "4c", 0.2594, 0.25, 0.8803], ["Zn", "4c", 0.1373, 0.25, 0.5638]], "relaxed_in": "r²SCAN", "starting_structure": "a calculated one from the Materials Project", "slab": {"atoms": 24, "thickness_A": 14.0, "surface_cell": {"a": 4.06, "b": 8.12, "gamma": 90.0}}}, "values": {"surface_energy_J_per_m2": 1.33, "work_function_eV": 2.83, "tensile_surface_stress_averaged_over_directions_N_per_m": 1.6, "outer_atoms_move_out_from_slab_middle_A": {"Sm": -0.18}}, "ground_state": {"method": "r²SCAN", "program": "our DFT code", "energy_above_hull_meV_per_atom": 0, "magnetic_order_without_4f_moments": "none"}, "run_times": {"this_property": ["The learned potential PET-OMat, first guess at the structure, which DFT may not use (12 atoms): 8 s on 4 vCPUs (Intel Xeon).", "The learned potential PET-OMat, screening and relaxations of candidate slabs, 3 runs (at most 112 atoms): from 40 s (1 face) to 4.1 min (13 faces) on 16 vCPUs, summing to 5.6 min.", "Our DFT code, r²SCAN relaxation in a fixed cell, 4 runs (cell with vacuum): from 20 s (24 atoms, 45 k-points, 4 steps) to 64 s (24 atoms, 54 k-points, 5 steps) on 16 vCPUs, summing to 2.6 min.", "Our DFT code, r²SCAN single point, 7 runs: from 13 s (12 atoms, 980 k-points) to 67 s (24 atoms, 112 k-points, cell with vacuum) on 16 vCPUs, summing to 4.1 min.", "Together these used 3.3 vCPU-hours.", "These runs were for 4 cuts of its faces together."]}}